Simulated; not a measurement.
{"formula": "Mg3PdZn2", "space_group": "Cmmm", "property": "optical response and colour of a metal", "method": {"name": "r²SCAN", "program": "dft", "known_error": "In our tests on 21 metals, its reflectance near 633 nm missed the measured one by 4 percentage points in the median, but by 19 to 28 in copper, TiN and AuAl₂, and in an earlier test by 38 in VN."}, "notes": ["The spectrum is that of independent particles, without local fields or spin–orbit coupling. The free electrons' damping isn't calculated, but taken as 0.1 eV. The transitions between bands are smeared by 0.1 eV, and their lifetimes, which would smooth peaks and dips, are left out.", "A reflectance is a flat surface's at normal incidence, and the colour is that of its mirror reflection in daylight. They and ε are means over polarisations. The film is free-standing and has that mean ε, and the sunlight is AM1.5G. The sphere is far smaller than the wavelength, and a value for a range is a mean over photon energy.", "The lowest plasmon is taken as the first energy at which ε₁ rises through zero with an ε₂ under 2, or under 5 if that zero is sharp. The strongest peak of energy loss can lie far higher. Over 8 eV ε₁ often grazes zero, so the plasmon can be many eV wide, and another zero could have counted. Its energy hasn't been tested against measurement."], "values": {"unscreened_plasma_energy_of_free_electrons_eV": 7.2, "least_unscreened_plasma_energy_over_polarisations_eV": 6.62, "polarisation_of_plasmon_and_onset": "along a", "lowest_plasmon_eV": 12.04, "interband_onset_eV": null, "reflectance_percent": {"450 nm": 80, "550 nm": 82, "633 nm": 82, "650 nm": 82}, "permittivity_at_633_nm": {"ε1": -26, "ε2": 17}, "interband_ε2": {"0.5 eV": 82, "0.75 eV": 54, "1 eV": 44, "1.25 eV": 43, "1.5 eV": 32, "2 eV": 15, "3 eV": 5.5, "5 eV": 3.1}, "plasmonic_quality_−ε1/ε2_at_633_nm": 1.5, "colour_CIELAB": {"L*": 92, "a*": 0, "b*": 2, "C*": 2}, "sunlight_absorbed_by_an_opaque_piece_percent": 19, "daylight_through_a_10_nm_film_percent": 22, "width_of_hyperbolic_range_eV": 0.0, "absorption_of_a_small_sphere_in_water_um2_per_um3": {"400 to 700 nm": 11, "700 to 1350 nm": 2.1}, "mean_interband_ε2_from_800_to_2500_nm": 49}, "structure": {"cell": {"a": 4.514, "b": 13.558, "c": 3.266}, "sites": [["Mg", "2a", 0, 0, 0], ["Mg", "4i", 0, 0.3384, 0], ["Pd", "2c", 0.5, 0, 0.5], ["Zn", "4j", 0, 0.1668, 0.5]], "relaxed_in": "r²SCAN", "starting_structure": "a calculated one from the Alexandria database"}, "ground_state": {"method": "r²SCAN", "program": "dft", "energy_above_hull_meV_per_atom": 54, "magnetic_order": "none"}, "notes_on_the_results": {"notes": ["The free electrons' plasma energy is 7.20 eV (7.6 along a, 6.6 along b and 7.4 along c). The plasmon is given for light polarised along a, where the crystal conducts best. With the transitions between bands, the lowest plasmon lies at 12.04 eV, where that polarisation's ε₁ rises through zero and ε₂, with the free electrons' part, is 0.78.", "For light polarised along a, the ε₂ of the transitions between bands is already over 1 at 0.3 eV, the lowest energy that is looked at, so no onset is given. A clear window, in which it stays under 1 just above the plasmon, is looked for only where the plasmon lies under 5 eV.", "At 633 nm, depending on the polarisation, it reflects 84% along a, 80% along b and 83% along c, a contrast of 4 points.", "The absorption of a small sphere of it in water has no strong, clear peak between 0.5 and 5 eV, but rises to 161 μm² per μm³ by 5 eV. The sphere's plasmon needs ε₁ near −3.5 and a small ε₂."]}, "run_times": {"this_property": ["r²SCAN single point with independent-particle optics (6 atoms, 560 k-points, 140-point k-mesh for the optics, 74 bands, k·p interpolation between the k-points): 44 s on 4 vCPUs (AMD EPYC)."]}}